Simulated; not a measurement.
{"formula": "Ba2ZnBi2", "space_group": "Ibam", "property": "point defect", "of": {"defect": "Ba on Zn's site"}, "method": {"name": "r²SCAN+rVV10 supercell at one k-point, searched from several starting structures in PBEsol, corrected for its size, and set against HSE06's band edges", "program": "VASP 6.6.1, with our DFT code for the band edges and the permittivity, and pydefect 0.10.1 for the correction"}, "notes": ["Charges from +2 to −2 were calculated, in a supercell of 50 atoms whose images lie 13.4 Å apart. There, at one mean-value k-point, away from Γ, VASP relaxed 13 defect structures with PBEsol, and then, with r²SCAN+rVV10, the best at each charge that the defect held. A relaxation stops, often at its first step in the second functional, once it is predicted to gain under 4 meV more in the first or 8 meV in the second, and that gain is counted. One that runs out of steps may have up to 50 meV left. The size correction (after Kumagai and Oba) uses a static permittivity of 17 to 26 by axis.", "An electron that might trap itself beside it wasn't sought. Only the nearest neighbours are listed, so longer bonds may be left out.", "The remaining notes are on the crystal's structure and ground state.", "Without spin–orbit coupling, the gap in r²SCAN+rVV10 of a compound of Pb, Bi or Po can be far wider than the real one, as it is in PbTe and Bi₂Te₃.", "With spin–orbit coupling a gap in r²SCAN+rVV10 is usually too narrow, so it needn't be nearer the real one than the gap without."], "caution": "Some of these results are doubtful; see the notes after them.", "values": {"host_band_gap_eV": 0.55, "stable_charges": [0], "transition_levels": [], "formation_energy_with_fermi_level_at_valence_band_top_eV": {"0": 1.76}, "formation_energy_with_fermi_level_in_mid_gap_eV": 1.76, "growth_for_these_energies": {"favours_the_defect": "most", "chemical_potentials_from_elements_at_0_K_eV": {"Ba": -1.53, "Zn": -0.12}, "in_equilibrium_with": ["solid BaZn₁₃ from the Materials Project", "solid Ba₅Bi₄ (structure by analogy)"]}, "opposite_growth": {"chemical_potentials_from_elements_at_0_K_eV": {"Ba": -2.17, "Zn": -0.07}, "in_equilibrium_with": ["solid Ba₂Bi₃ from the Materials Project", "solid BaZn₁₃ from the Materials Project"], "adds_to_formation_energy_eV": 0.69}}, "structure": {"cell": {"a": 7.299, "b": 14.372, "c": 7.096}, "sites": [["Ba", "8j", 0.207, 0.3647, 0], ["Zn", "4a", 0, 0, 0.25], ["Bi", "8j", 0.2088, 0.1129, 0]], "relaxed_in": "r²SCAN+rVV10", "starting_structure": "a measured one from the Crystallography Open Database"}, "ground_state": {"method": "r²SCAN+rVV10", "program": "our DFT code", "energy_above_hull_meV_per_atom": 0, "magnetic_order": "none"}, "notes_on_the_results": {"notes": ["Aligned by the mean electrostatic potential, HSE06's valence-band top lies 0.12 eV below r²SCAN+rVV10's, and its conduction-band bottom 0.16 eV above r²SCAN+rVV10's, whose gap is 0.27 eV with the supercell's settings. Spin–orbit coupling is left out, and may narrow that gap by up to about 1 eV. Unless it is said below, a deep level stays put while those edges move, so its depth changes by that edge's shift.", "The defect is neutral at every Fermi level, with no level in the gap.", "At a charge of 0, it has 4 Bi at 3.20 Å, 4 Ba at 3.56 Å and 2 Zn at 3.55 Å, where Zn had 4 Bi at 2.85 Å, 4 Ba at 3.39 Å and 2 Zn at 3.55 Å.", "The supercell's shape and volume were held, and the strain around this Ba reaches its images, so the formation energies may be too high or too low.", "The remaining notes are on the crystal's structure and ground state.", "Spin–orbit coupling takes the ground state's density of states at the Fermi level from 0.00 to 0.07 per eV per atom."], "on_the_method": {"known_error": "This sort of defect wasn't checked systematically, but donors' levels deeper than 0.1 eV were 0.4 eV from measured ones on average, and anion vacancies' 0.6 eV; formation energies were 0.5 eV off for Schottky and Frenkel pairs, nearly all in halides, and a like calculation of neutral oxygen vacancies was 0.8 eV off."}}, "run_times": {"this_property": ["Our DFT code, r²SCAN single point, 2 runs (10 atoms): 9 s (32 k-points) and 12 s (120 k-points) on 4 vCPUs (AMD EPYC).", "Our DFT code, r²SCAN single point with band energies (10 atoms, 72 k-points, bands at 80 k-points): 10 s on 16 vCPUs (AMD EPYC).", "Our DFT code, r²SCAN single point with band energies (10 atoms, 72 k-points, bands at 22 k-points): 17 s on 4 vCPUs (AMD EPYC).", "Our DFT code, HSE06 single point with band energies (10 atoms, 48 k-points, bands at 2 k-points): 96 s on 16 vCPUs (Intel Xeon).", "Our DFT code, r²SCAN single point with band energies (10 atoms, 48 k-points, bands at 4 k-points): 13 s on 4 vCPUs (Intel Xeon Platinum 8488C).", "Our DFT code, r²SCAN DFPT Γ-point phonons, permittivity and Born charges with their ground state (10 atoms, 120 k-points, 7×7×7 k-mesh for the density and further k-points of its own for the field's response): 11 s on one H100 GPU.", "pydefect, finite-size charge corrections, 11 runs: 2 to 3 s each on 4 vCPUs (Intel Xeon), summing to 27 s.", "Its runs, timed or not, include those on the perfect crystal, and any on an element, but not those behind its hull of competing phases."]}}